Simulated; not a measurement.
{"formula": "CaRh6SbAs3", "space_group": "P-6m2", "property": "optical response and colour of a metal", "method": {"name": "r²SCAN", "program": "dft", "known_error": "In our tests on 21 metals, its reflectance near 633 nm missed the measured one by 4 percentage points in the median, but by 19 to 28 in copper, TiN and AuAl₂, and in an earlier test by 38 in VN."}, "notes": ["The spectrum is that of independent particles, without local fields or spin–orbit coupling. The free electrons' damping isn't calculated, but taken as 0.1 eV. The transitions between bands are smeared by 0.1 eV, and their lifetimes, which would smooth peaks and dips, are left out.", "A reflectance is a flat surface's at normal incidence, and the colour is that of its mirror reflection in daylight. They and ε are means over polarisations. The film is free-standing and has that mean ε, and the sunlight is AM1.5G. The sphere is far smaller than the wavelength, and a value for a range is a mean over photon energy.", "The lowest plasmon is taken as the first energy at which ε₁ rises through zero with an ε₂ under 2, or under 5 if that zero is sharp. The strongest peak of energy loss can lie far higher. Over 8 eV ε₁ often grazes zero, so the plasmon can be many eV wide, and another zero could have counted. Its energy hasn't been tested against measurement."], "values": {"unscreened_plasma_energy_of_free_electrons_eV": 2.77, "polarisation_of_plasmon_and_onset": "none, as they are those of the mean ε", "lowest_plasmon_eV": 20.54, "interband_onset_eV": null, "reflectance_percent": {"450 nm": 50, "550 nm": 52, "633 nm": 50, "650 nm": 50}, "permittivity_at_633_nm": {"ε1": 5.9, "ε2": 20}, "interband_ε2": {"0.5 eV": 49, "0.75 eV": 39, "1 eV": 27, "1.25 eV": 24, "1.5 eV": 22, "2 eV": 20, "3 eV": 13, "5 eV": 7.5}, "colour_CIELAB": {"L*": 77, "a*": -3, "b*": 2, "C*": 4}, "sunlight_absorbed_by_an_opaque_piece_percent": 47, "daylight_through_a_10_nm_film_percent": 21, "width_of_hyperbolic_range_eV": 0.0, "absorption_of_a_small_sphere_in_water_um2_per_um3": {"400 to 700 nm": 14, "700 to 1350 nm": 5.1}, "mean_interband_ε2_from_800_to_2500_nm": 31}, "structure": {"cell": {"a": 7.366, "c": 3.799}, "sites": [["Ca", "1a", 0, 0, 0], ["Rh", "3j", 0.5396, 0.4604, 0], ["Rh", "3k", 0.1931, 0.8069, 0.5], ["Sb", "1c", "1/3", "2/3", 0], ["As", "3k", 0.8113, 0.1887, 0.5]], "relaxed_in": "r²SCAN", "starting_structure": "a calculated one from the Open Quantum Materials Database"}, "ground_state": {"method": "r²SCAN", "program": "dft", "energy_above_hull_meV_per_atom": 36, "magnetic_order": "none"}, "notes_on_the_results": {"notes": ["The free electrons' plasma energy is 2.77 eV (2.7 across c and 2.8 along c). The mean ε₁ first rises through zero at 0.47 eV, but with an ε₂ of 57 that is too damped to count as a plasmon. The lowest zero that is sharp, or has little loss, is the plasmon at 20.54 eV. By axis, the lowest plasmons are: none under 8 eV (a zero at 0.38 eV is too damped) across c and 7.58 eV (a zero at 0.59 eV is too damped) along c.", "The mean ε₂ of the transitions between bands is already over 1 at 0.3 eV, the lowest energy that is looked at, so no onset is given. A clear window, in which it stays under 1 just above the plasmon, is looked for only where the plasmon lies under 5 eV.", "The absorption of a small sphere of it in water has no strong, clear peak between 0.5 and 5 eV, but rises to 55 μm² per μm³ by 5 eV. The sphere's plasmon needs ε₁ near −3.5 and a small ε₂.", "From 2.50 eV to 3.22 eV, ε₁ is negative for one polarisation and positive for another, and that is the widest of several such stretches. But to count as hyperbolic it has to be larger in size than ε₂ in both, and no such range is 0.05 eV wide. Within that stretch it comes nearest at 2.84 eV, where ε is −1.7 + 15i across c and 1.6 + 11i along c."]}, "run_times": {"this_property": ["r²SCAN single point with independent-particle optics (11 atoms, 432 k-points, 177 bands, k·p interpolation between the k-points): 3.1 min on 4 vCPUs (AMD EPYC)."]}}